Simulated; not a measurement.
{"formula": "Ba5BiPo4O15", "space_group": "C2/m", "property": "relaxed structure and formation energy", "method": {"name": "r²SCAN", "program": "dft", "known_error": "On oxides and halides in our tests, it missed measured formation enthalpies by 0.07 eV per atom and volumes by 1% on average."}, "notes": ["A learned potential took the relaxation's first steps, and DFT finished it. No distortion of lower symmetry was looked for, except any that an order of spins or orbitals brings, so the crystal may be unstable against one.", "The values with spin–orbit coupling rest on a further run, with no atom moved. All the others leave it out. In our tests on four compounds of Pb, formation energies lay 0.12 eV per atom below measured enthalpies on average without the coupling, and 0.03 below with it.", "The hull is built from a list of measured and predicted phases of these elements, in the same method. Most of those were relaxed by a learned potential and then loosely by DFT, which in a few left the potential's cell as it was.", "Without spin–orbit coupling, which lowers free atoms of Tl, Pb, Bi and Po, the cohesive energy is too high.", "The density takes Po's mass number as 209.", "The states at the Fermi level are averaged over about 0.1 eV.", "A label such as Ba1 counts that element's sites, in the structure's order.", "Our list of phases has no other structure of this formula, so none was compared.", "Nearly all the compounds of Po from which the hull is built are copies of like elements' compounds, so a missing competing phase is likelier than usual.", "Polonium has no stable isotope, so this crystal is radioactive."], "structure": {"cell": {"a": 44.168, "b": 6.214, "c": 6.253, "beta": 98.17}, "sites": [["Ba", "4i", 0.0499, 0, 0.5443], ["Ba", "4i", 0.1507, 0, 0.6598], ["Ba", "4i", 0.2499, 0, 0.7414], ["Ba", "4i", 0.3487, 0, 0.8547], ["Ba", "4i", 0.4497, 0, 0.9416], ["Bi", "4i", 0.3, 0, 0.3003], ["Po", "2a", 0, 0, 0], ["Po", "2d", 0, 0.5, 0.5], ["Po", "4i", 0.101, 0, 0.099], ["Po", "4i", 0.2005, 0, 0.1987], ["Po", "4i", 0.4, 0, 0.4036], ["O", "4i", 0.0496, 0, 0.9764], ["O", "4i", 0.1492, 0, 0.2289], ["O", "4i", 0.2483, 0, 0.1723], ["O", "4i", 0.3514, 0, 0.4262], ["O", "4i", 0.4507, 0, 0.3731], ["O", "8j", 0.0081, 0.25, 0.2582], ["O", "8j", 0.0914, 0.2578, 0.3568], ["O", "8j", 0.1087, 0.2419, 0.8742], ["O", "8j", 0.1918, 0.2461, 0.9457], ["O", "8j", 0.2078, 0.2462, 0.4511]], "relaxed_in": "r²SCAN", "before_relaxation": {"source": "a guess, made by putting other elements into another crystal's structure, with its cell estimated from like compounds, by learned potentials and a fit to DFT's volumes", "left_out_as_compressed": true, "compared_with": "the relaxed cell, which is over 3% larger"}}, "values": {"formation_energy_eV_per_atom": -1.964, "energy_above_hull_meV_per_atom": 0, "cohesive_energy_eV_per_atom": 4.51, "band_gap_eV": 0.0, "states_at_fermi_level_per_eV_per_atom": 0.08, "unenhanced_sommerfeld_coefficient_mJ_per_K2_per_mol_of_atoms": 0.19, "density_g_per_cm3": 7.71, "volume_Å3_per_atom": 16.99, "magnetic_order": "none", "formation_energy_with_spin_orbit_eV_per_atom": -1.84, "band_gap_with_spin_orbit_eV": 0.0, "states_at_fermi_level_with_spin_orbit_per_eV_per_atom": 0.08, "dimensions_of_bonding": 3, "is_polar": false, "nearest_neighbours_Å": {"Po–O": 2.12, "Bi–O": 2.27, "Ba–O": 2.69}, "neighbours": {"Ba1, Ba2, Ba3 and Ba5": "11 O at 2.69 to 3.42 Å [1 more O at 3.55 to 3.57 Å]", "Ba4": "12 O at 2.70 to 3.56 Å [distorted BaO₁₂ cuboctahedron]", "Bi": "6 O at 2.27 to 2.31 Å [BiO₆ octahedron]", "Po1, Po2, Po3 and Po5": "6 O at 2.12 to 2.36 Å [PoO₆ octahedron, uneven bonds, angles 86 to 92°]", "Po4": "6 O (1 at 2.14, 4 at 2.19 and 1 at 2.30 Å) [PoO₆ octahedron]", "O1, O2 and O5": "2 Po at 2.17 to 2.30 Å (154 to 157° apart) and 3 Ba (1 at 2.69 to 2.70 and 2 at 3.15 Å)", "O3 and O4": "1 Po at 2.14 to 2.17 Å, 1 Bi at 2.29 to 2.31 Å (Po–O–Bi 156°) and 3 Ba (1 at 2.70 to 2.71 and 2 at 3.15 Å)", "O6, O7 and O8": "2 Po at 2.12 to 2.36 Å (159 to 162° apart) and 4 Ba (2 at 2.81 to 2.87 and 2 at 3.37 to 3.46 Å)", "O9 and O10": "1 Po at 2.19 Å, 1 Bi at 2.27 to 2.28 Å (Po–O–Bi 161 to 163°) and 4 Ba (2 at 2.81 to 2.85 and 2 at 3.32 to 3.39 Å)"}, "shortest_distances_of_other_pairs_Å": {"Ba–Po": 3.75, "Ba–Bi": 3.75}, "lowest_mixture_of_other_formulas": [{"formula": "Ba4BiPo3O12", "space_group": "C2/m", "share_of_atoms": 0.8, "formation_energy_eV_per_atom": -1.966, "structure_is_by_analogy": true}, {"formula": "BaPoO3", "space_group": "I4/mcm", "share_of_atoms": 0.2, "formation_energy_eV_per_atom": -1.952, "structure_is_by_analogy": true}], "energy_above_that_mixture_meV_per_atom": -1}, "notes_on_the_results": {"notes": ["Through its 11 to 12 O, each Ba shares faces with 4 to 6 Ba, 0 to 3 Bi and 3 to 6 Po, edges with 0 to 2 Ba, 0 to 1 Bi and 0 to 2 Po, and corners with 10 to 12 Ba. Through its 6 O, Bi shares faces with 7 Ba, an edge with 1 Ba, and corners with 6 Po. Through their 6 O, Po1 to Po3 each share faces with 6 Ba, edges with 2 Ba, and corners with 6 Po (Po–O–Po 154 to 162°). Through its 6 O, Po4 shares faces with 6 Ba, edges with 2 Ba, and corners with 5 Bi and 1 Po (Po–O–Po 154°). Through its 6 O, Po5 shares faces with 7 Ba, an edge with 1 Ba, and corners with 1 Bi and 5 Po (Po–O–Po 154 to 161°).", "Without a learned potential's first steps, DFT ends in a similar structure, which isn't clearly lower.", "The formation energy is relative to bcc Ba, rhombohedral Bi, simple cubic Po and O₂ molecules.", "The relaxed crystal is itself among the listed phases, one built by analogy with a form of Ba₅Pb₄BiO₁₅.", "No moments survive from a start with parallel spins."]}, "run_times": {"relaxation_and_ground_state": ["The learned potential PET-MAD, first guess at the structure, which DFT may not use (50 atoms): 20 s on 4 vCPUs (AMD EPYC).", "r²SCAN single point, 8 runs (50 atoms): from 32 s (25 k-points, light settings) to 2.5 min (20 k-points, spin-polarised) on 16 vCPUs, summing to 10 min.", "r²SCAN relaxation, 3 runs (50 atoms): from 3.4 min (49 k-points, 6 steps) to 9.1 min (49 k-points, 11 steps) on 16 vCPUs, summing to 20 min.", "r²SCAN single point with band energies (50 atoms, 81 k-points, bands at 86 k-points): 3.6 min on 16 vCPUs (Intel Xeon).", "r²SCAN single point with density of states (50 atoms, 25 k-points, 200-point k-mesh for the density of states): 2.4 min on 16 vCPUs (Intel Xeon).", "r²SCAN+SOC single point with density of states (50 atoms, 25 k-points, 200-point k-mesh for the density of states): 69 min on 16 vCPUs (Intel Xeon).", "Together these used 28 vCPU-hours."]}}